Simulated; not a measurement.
{"formula": "Fe2OsBr8", "space_group": "C2/m", "property": "electric field gradients and quadrupole couplings", "method": {"name": "r²SCAN+U+rVV10 (U = 2.5 eV on Fe)", "program": "dft", "known_error": "These runs use the DFT code's usual PAW data, as the ground state did."}, "notes": ["The gradients are for atoms at rest. Vzz is the tensor's principal value of largest size. A coupling is the size of eQVzz/h, for the isotope's tabulated quadrupole moment Q (Stone, IAEA, INDC(NDS)-0833, 2021). A site's number counts its element's sites in the structure's order.", "Spin–orbit coupling is left out, which can move the gradients at and beside Os. In our tests it moved some heavy elements' by next to nothing, and Bi's in Bi₂Se₃ by over half.", "We haven't compared a gradient at Os with measurement, so the known error doesn't cover it.", "The gradients are those of the magnetic state, whose order, uneven filling of the orbitals or slight distortion can give a site a gradient or an asymmetry that the structure's symmetry forbids. Where it makes a site's atoms differ, the largest is given. An NQR line leaves out the hyperfine field of that order, which would split it.", "The gradient at Os depends on how its open d shell is filled, which spin–orbit coupling, left out here, can change. In our tests on four salts of Fe with nearly degenerate d orbitals, the splittings were mostly 1.6 to 3 times too large.", "The remaining notes are on the crystal's structure and ground state.", "The magnetic orders were compared without spin–orbit coupling, which is strong on Os, and can change which is lowest.", "r²SCAN+U+rVV10 can choose the wrong magnetic order, or give one to a crystal that really has none."], "caution": "The crystal's structure or ground state is in some doubt; see the notes after the results.", "structure": {"cell": {"a": 13.604, "b": 7.296, "c": 6.464, "beta": 90.51}, "sites": [["Fe", "4i", 0.1634, 0, 0.4433], ["Os", "2a", 0, 0, 0], ["Br", "4i", 0.1627, 0, 0.8287], ["Br", "4i", 0.3275, 0, 0.3342], ["Br", "8j", 0.064, 0.2359, 0.2457]], "relaxed_in": "r²SCAN+U+rVV10 (U = 2.5 eV on Fe)", "starting_structure": "a calculated one from the Alexandria database"}, "values": {"sites": {"Fe": {"Vzz_1e21_V_per_m2": 17.4, "asymmetry": 0.47}, "Os": {"Vzz_1e21_V_per_m2": 37.6, "asymmetry": 0.08, "Vzz_axis": "towards a neighbouring Br", "isotope": "189Os", "quadrupole_coupling_size_MHz": 783, "highest_NQR_line_MHz": 392}, "Br1": {"Vzz_1e21_V_per_m2": 34.3, "asymmetry": 0.67, "isotope": "79Br", "quadrupole_coupling_size_MHz": 256, "highest_NQR_line_MHz": 137}, "Br2": {"Vzz_1e21_V_per_m2": 18.2, "asymmetry": 0.03, "isotope": "79Br", "quadrupole_coupling_size_MHz": 136, "highest_NQR_line_MHz": 67.8}, "Br3": {"Vzz_1e21_V_per_m2": 29.6, "asymmetry": 0.5, "isotope": "79Br", "quadrupole_coupling_size_MHz": 221, "highest_NQR_line_MHz": 115}}}, "ground_state": {"method": "r²SCAN+U+rVV10", "program": "dft", "energy_above_hull_meV_per_atom": 103, "magnetic_order": "ferrimagnetic"}, "notes_on_the_results": {"notes": ["By Löwdin's projections in the DFT code, Os's d orbitals hold 6.57 electrons, and dxy + dx²−y² − (dxz + dyz)/2 − dz² is +0.57, with z along the axis of Vzz. These counts move charge from anions to cations, so they compare only between sites with like neighbours, and to about 0.03 electron. A positive imbalance makes Vzz more positive, but uneven p orbitals, which aren't counted, often outweigh it.", "The remaining notes are on the crystal's structure and ground state.", "The crystal's relaxation moved far from the starting structure.", "The electrons with a U may settle in several states, and this is the lowest that a search found in this cell.", "The crystal has moments on Os, which has no U, and in our tests on such compounds the gap in r²SCAN+U+rVV10 was typically a third of HSE06's."]}, "run_times": {"this_property": ["r²SCAN+U+rVV10 single point with electric field gradients (11 atoms, 120 k-points, spin-polarised): 3.5 min on 4 vCPUs (Intel Xeon).", "r²SCAN+U+rVV10 single point (11 atoms, 120 k-points, spin-polarised): 64 s on 16 vCPUs (Intel Xeon).", "Together these used 31 vCPU-minutes."]}}